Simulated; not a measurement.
{"formula": "CsHgF6", "space_group": "C2/m", "property": "electric field gradients and quadrupole couplings", "method": {"name": "r²SCAN", "program": "dft", "known_error": "These runs use the DFT code's usual PAW data, as the ground state did."}, "notes": ["The gradients are for atoms at rest. Vzz is the tensor's principal value of largest size. A coupling is the size of eQVzz/h, for the isotope's tabulated quadrupole moment Q (Stone, IAEA, INDC(NDS)-0833, 2021). A site's number counts its element's sites in the structure's order.", "Spin–orbit coupling is left out, which can move the gradients at and beside Hg. In our tests it moved some heavy elements' by next to nothing, and Bi's in Bi₂Se₃ by over half.", "We haven't compared a gradient at Hg with measurement, so the known error doesn't cover it.", "The gradients are those of the magnetic state, whose order, uneven filling of the orbitals or slight distortion can give a site a gradient or an asymmetry that the structure's symmetry forbids. Where it makes a site's atoms differ, the largest is given. An NQR line leaves out the hyperfine field of that order, which would split it.", "The remaining notes are on the crystal's structure and ground state.", "r²SCAN can choose the wrong magnetic order, or give one to a crystal that really has none."], "caution": "The crystal's structure or ground state is in some doubt; see the notes after the results.", "values": {"sites": {"Cs": {"Vzz_1e21_V_per_m2": -7.03, "asymmetry": 0.26, "isotope": "133Cs", "quadrupole_coupling_size_MHz": 0.583, "highest_NQR_line_MHz": 0.124}, "Hg": {"Vzz_1e21_V_per_m2": 27.0, "asymmetry": 0.01, "Vzz_axis": "towards a neighbouring F", "isotope": "201Hg", "quadrupole_coupling_size_MHz": 253, "highest_NQR_line_MHz": 126}, "F1": {"Vzz_1e21_V_per_m2": 33.6, "asymmetry": 0.02}, "F2": {"Vzz_1e21_V_per_m2": 26.3, "asymmetry": 0.04}}}, "structure": {"cell": {"a": 9.315, "b": 6.014, "c": 6.617, "beta": 120.87}, "sites": [["Cs", "2a", 0, 0, 0], ["Hg", "2d", 0, 0.5, 0.5], ["F", "4i", 0.3483, 0, 0.6132], ["F", "8j", 0.1418, 0.2672, 0.7433]], "relaxed_in": "r²SCAN", "starting_structure": "a calculated one from the Alexandria database"}, "ground_state": {"method": "r²SCAN", "program": "dft", "energy_above_hull_meV_per_atom": 54, "magnetic_order": "antiferromagnetic"}, "notes_on_the_results": {"notes": ["The remaining notes are on the crystal's structure and ground state.", "In r²SCAN, a gap as narrow as this crystal's is often half the real one, or less."]}, "run_times": {"this_property": ["r²SCAN single point with electric field gradients (16 atoms, 126 k-points, spin-polarised): 14 s on 16 vCPUs (Intel Xeon)."]}}